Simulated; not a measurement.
{"formula": "GaCrSnO6", "space_group": "P4_2nm", "property": "lattice thermal conductivity", "of": {"temperature_K": 300}, "method": {"name": "the phonons' Boltzmann equation with three-phonon, four-phonon and isotope scattering but none by electrons or spins, and wave-like tunnelling between branches, on forces from r²SCAN+U", "program": "The DFT code, phono3py 4.13 and FourPhonon 1.3, with our own scripts for the force constants", "known_error": "In our test of r²SCAN near 300 K on 44 crystals that are bonded in three dimensions, it lay typically 13% above single crystals' measured values and 50% above polycrystals', and one in ten was off by a factor of 2. None of those was a metal or a magnet, or held hydrogen."}, "notes": ["The crystal is taken as perfectly ordered, and any mixing of its elements on one kind of site, as in a solid solution, would usually lower the conductivity, and greatly if their masses differ widely.", "The conductivity is a mean over directions, for the perfect lattice as it is at 0 K, whether or not that survives to this temperature.", "The force constants were fitted to the forces in 76 randomly displaced supercells, without the long-range forces of Born charges, which need a gap.", "The forces are those of the ferromagnetic state that was calculated, at 0 K. Heat that the spins carry is left out, and so is their scattering of phonons. That scattering would lower the lattice's part, above all where the spins are disordered.", "The strongest bonds set the cubic forces' share, which says little of a loosely held atom.", "The carriers' medians are weighted by the heat that each mode carries, and that of the free path needn't be the product of the other two. These medians follow whichever modes still carry the heat, so more scattering can raise them.", "Branches are counted from the lowest at each wavevector.", "The phonons' mesh has 405 wavevectors, and a listed mode's share of the heat is that of all its equivalent wavevectors together. The modes nearest Γ also stand for the longer waves that the mesh misses, so their shares, and those of the lowest frequencies, depend on the mesh.", "Tunnelling between branches is in the conductivity, and is left out of the shares of the heat and of the medians.", "The heat capacity and the diffusivity too are the vibrations' alone.", "The supercells' electrons are smeared by 0.2 eV, which weakens any anomaly that comes from the Fermi surface.", "Wavevectors q are in the reciprocal axes of the conventional cell.", "The values leave out spin–orbit coupling.", "The remaining notes are on the crystal's structure and ground state.", "r²SCAN+U can choose the wrong magnetic order, or give one to a crystal that really has none."], "caution": "Some of these results are doubtful; see the notes after them.", "values": {"conductivity_W_per_m_K": 6.2, "conductivity_by_axis_W_per_m_K": {"a": 6.0, "b": 6.0, "c": 6.5}, "isotopically_pure_conductivity_W_per_m_K": 6.2, "conductivity_in_100_nm_grains_W_per_m_K": 4.7, "conductivity_by_axis_within_one_100_nm_grain_W_per_m_K": {"a": 4.8, "b": 4.8, "c": 4.5}, "frequency_below_which_heat_is_carried_in_100_nm_grains_cm-1": {"50%": 106, "90%": 263}, "percent_of_heat_by_the_lowest_three_branches_in_100_nm_grains": 54, "lattice_thermal_diffusivity_mm2_per_s": 2.1, "isochoric_heat_capacity_MJ_per_m3_K": 2.96, "heat_carriers": {"median_free_path_nm": 14, "median_speed_km_per_s": 3.7, "median_lifetime_ps": 3.7, "percent_of_heat_capacity_that_carries_half_the_heat": 1.1}, "frequency_below_which_heat_is_carried_cm-1": {"50%": 87, "90%": 230}, "percent_of_heat_by_frequency_cm-1": {"0 to 50": 18, "50 to 100": 39, "100 to 150": 21, "150 to 200": 8, "200 to 250": 6, "250 to 300": 3, "300 to 350": 2, "over 350": 4}, "percent_of_heat_by_branch": {"1": 22, "2": 20, "3": 21, "4": 5, "5": 6, "6": 1, "7 to 54": 24}, "modes_that_carry_the_most_heat": [{"branch": 3, "at": "q = (0, 0, 1/5)", "equivalent_wavevectors": 2, "frequency_cm-1": 62, "speed_km_per_s": 8.3, "lifetime_ps": 29, "percent_of_heat": 6.5}, {"branch": 1, "at": "q = (1/9, 0, 0)", "equivalent_wavevectors": 4, "frequency_cm-1": 34, "speed_km_per_s": 4.0, "lifetime_ps": 49, "percent_of_heat": 6.0}, {"branch": 3, "at": "q = (1/9, 0, 1/5)", "equivalent_wavevectors": 8, "frequency_cm-1": 82, "speed_km_per_s": 7.1, "lifetime_ps": 7.4, "percent_of_heat": 4.6}, {"branch": 3, "at": "q = (1/9, 0, 0)", "equivalent_wavevectors": 4, "frequency_cm-1": 53, "speed_km_per_s": 6.1, "lifetime_ps": 11, "percent_of_heat": 3.1}, {"branch": 2, "at": "q = (1/9, 1/9, 0)", "equivalent_wavevectors": 4, "frequency_cm-1": 47, "speed_km_per_s": 3.8, "lifetime_ps": 29, "percent_of_heat": 2.7}, {"branch": 2, "at": "q = (1/9, 0, 1/5)", "equivalent_wavevectors": 8, "frequency_cm-1": 54, "speed_km_per_s": 4.9, "lifetime_ps": 7.6, "percent_of_heat": 2.3}, {"branch": 1, "at": "q = (1/9, 0, 1/5)", "equivalent_wavevectors": 8, "frequency_cm-1": 41, "speed_km_per_s": 3.5, "lifetime_ps": 14, "percent_of_heat": 2.2}, {"branch": 1, "at": "q = (0, 0, 1/5)", "equivalent_wavevectors": 2, "frequency_cm-1": 31, "speed_km_per_s": 3.9, "lifetime_ps": 41, "percent_of_heat": 2.1}], "heat_capacity_weighted_anharmonic_linewidth_percent_of_frequency": 3.1, "cubic_forces_at_classical_thermal_displacements_percent_of_harmonic": 15, "four_phonon_percent_of_heat_carrying_phonons_scattering": 6, "tunnelling_percent_of_conductivity": 10}, "structure": {"cell": {"a": 4.545, "c": 9.075}, "sites": [["Ga", "2a", 0, 0, 0], ["Cr", "2a", 0, 0, 0.3328], ["Sn", "2a", 0, 0, 0.6663], ["O", "4c", 0.1851, 0.1851, 0.1726], ["O", "4c", 0.1962, 0.1962, 0.4874], ["O", "4c", 0.2119, 0.2119, 0.8376]], "relaxed_in": "r²SCAN+U (U = 1 eV on Cr)", "starting_structure": "a calculated one from the Alexandria database"}, "ground_state": {"method": "r²SCAN+U", "program": "dft", "energy_above_hull_meV_per_atom": 123, "magnetic_order": "ferromagnetic", "kind_of_order_is_decided_in_this_method": false}, "notes_on_the_results": {"notes": ["In r²SCAN+U the crystal has no gap, or one of under 0.1 eV. Heat that electrons carry, which is most of a good metal's, is left out, and so is their scattering of phonons. In our test, InAs, InSb and black phosphorus, whose calculated gaps are under 0.1 eV, came within 13% of their measured conductivities. Cu, TiC and θ-TaN came within 15% of the lattice's part in published calculations that have that scattering, but W was 4 times as high. Al was about 2 to 3.5 times as high as published even without it. TiN, HfN, TaC and NbC, which were checked for their high values, were 4 to 9 times as high as published lattice parts.", "The conductivity would be 7% higher without four-phonon scattering, and 1% lower in the relaxation-time approximation.", "Our own correction for the longest sound waves, which phono3py's mesh samples poorly, gives 13% of the conductivity.", "The grains' walls are taken to scatter every phonon. The conductivity in grains includes 0.62 W/(m K) of tunnelling, which was calculated again with the walls' scattering added to the modes' widths. The values by axis within one grain include tunnelling.", "Tunnelling isn't calculated again for the mean values without four-phonon scattering and with one isotope of each element, but is held at 0.62 W/(m K).", "By the fitted force constants, the lowest optical mode at Γ is 99 cm⁻¹, moving the atoms mostly perpendicular to c, with 56% of its kinetic energy on Sn, 25% on Cr and 12% on O; and the lowest mode of the waves that double the cell, at A, is 52 cm⁻¹, moving the atoms mostly perpendicular to c, with 49% of its kinetic energy on Sn, 25% on Ga and 21% on Cr. A mode can be low because its atoms are heavy, so these shares needn't show which atom is held most loosely. But a separate calculation by frozen waves gave 55 cm⁻¹ for the lowest optical mode at Γ and 24 cm⁻¹ for the lowest mode of the waves that double the cell. So at least one of the two calculations is off there, and the conductivity may be too.", "A separate calculation of its harmonic spectrum, by frozen waves, found no imaginary mode at its own wavevectors.", "The remaining notes are on the crystal's structure and ground state.", "The magnetic order is undecided, since the lowest states are too close to rank with confidence.", "The crystal comes out as a metal with its U, which suits insulators: a U favours moments, and an order of charges or orbitals that would open a gap can be missed."]}, "run_times": {"this_property": ["Drawing of randomly displaced supercells: 2 s on 4 vCPUs (Intel Xeon).", "r²SCAN+U single point, 82 runs (spin-polarised): from 49 s (54 atoms, 36 k-points) to 6.8 min (90 atoms, 4×4×4 k-mesh) on 16 vCPUs, summing to 3.1 h.", "phono3py and FourPhonon, phonon Boltzmann transport with three-phonon scattering and randomly sampled four-phonon processes, after a fit of force constants to given forces (18 atoms, 405 three-phonon q-points): 3.1 min on 16 vCPUs (AMD EPYC).", "Together these used 50 vCPU-hours."]}}